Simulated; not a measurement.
{"material": "amorphous Al₁O₁.₂₉N₀.₁₄ on 4H-SiC", "family": "amorphous insulators on GaN and silicon carbide", "design": {"channel": "4H-SiC", "host": "Al", "guest": "Al", "share": 0.2, "nitrogen": 0.1}, "what": "one periodic stack of amorphous Al₁O₁.₂₉N₀.₁₄ and 4H-SiC(0001), with two interfaces", "formula": "Al48C120H24N8O72Si120", "method": "Quenched from the melt with the learned potential PET-MAD, and partly relaxed in r²SCAN with the channel's inner planes held. The barriers use this stack's line-up, HSE06 edges for the channel, and dielectric-dependent PBE0 edges for the vibrating glass. The channel is two mirrored halves, whose backs are capped with hydrogen and face each other across a gap.", "check_against_measurements": {"summary": "Barriers for holes were compared with 18 photoemission values from three groups, mostly of simple oxides on GaN. A change of insulator within one group's values was 0.63 eV off, against 1.03 eV for predicting no change, but among the metal oxides alone it was hardly better than predicting no change. Barriers for electrons failed the same check (1.6 eV off, no better than no change), and oxynitrides, the interface's own dipole and the other properties are unchecked.", "properties": {"barrier for holes": {"bar": "missed, with an error in a change of 0.63 eV, where 0.5 was allowed and predicting no change gives 1.03", "least_change_taken_as_resolved": "0.65 eV"}}, "failed": {"barrier for electrons": "an error in a change of 1.63 eV, against a bar of 0.50 and 1.60 for predicting no change"}}, "known_limit": "Against 12 measured cases on GaN and SiC, ten of this method's conduction edges were within about 0.8 eV, as often high as low. MgO's was about 3 eV too low, and that of an oxide of Al and Ti 1.5 eV too high. So a change in the barrier for electrons between insulators was no better than predicting none.", "caveats": ["By our own rule, a cell is partly crystallised if its cations' strongest Bragg peak is over half a perfect crystal's. Glassy ones have 0.15 to 0.4 of it, and some lie between.", "The hybrid's gaps of these glasses can miss those of real films by about 2 eV either way. Silica's is 9.9 eV against a measured 8.9 (Afanas'ev and Stesmans, 2000), and MgO's barriers on GaN are 2.3 eV for holes and 0.1 for electrons, against a measured 1.2 and 2.8 (Supardan and colleagues, 2019)."], "against_photoemission": "This very pair wasn't compared. In the check's Al₂O₃ on 4H-SiC, the insulator's conduction edge over the channel's valence edge is 0.82 eV below one group's measured value, and the barrier for holes is 0.71 eV above one group's measured value. Nitrogen moves the valence edge, and this design may miss by another amount.", "quench_ps": 13.8, "partly_crystallised": false, "strongest_bragg_peak_of_the_cations": 0.205, "barriers_ev": {"electrons": 0.798, "holes": 2.544}, "r2scan_gap_at_one_k_point_ev": 2.868, "largest_force_left_ev_angstrom": 0.071, "structure_from_learned_potential": {"lattice_angstrom": [[9.228, 5.328, 0.0], [-9.228, 5.328, 0.0], [0.0, 0.0, 44.468]], "sites_fractional": [["Si", 0.9991, 0.5118, 0.6178], ["Si", 0.163, 0.8387, 0.618], ["Si", 0.0009, 0.005, 0.6156], ["Si", 0.1688, 0.3389, 0.6171], ["Si", 0.3366, 0.6722, 0.6168], ["Si", 0.3323, 0.1723, 0.6184], ["Si", 0.4999, 0.5083, 0.6159], ["Si", 0.6653, 0.8385, 0.6153], ["Si", 0.5015, 0.009, 0.617], ["Si", 0.6669, 0.3428, 0.6143], ["Si", 0.8292, 0.6686, 0.616], ["Si", 0.8339, 0.1739, 0.6149], ["C", 0.1694, 0.6744, 0.6034], ["C", 0.3322, 0.0052, 0.6039], ["C", 0.1672, 0.1703, 0.6025], ["C", 0.3333, 0.5045, 0.6019], ["C", 0.5013, 0.8413, 0.6023], ["C", 0.4971, 0.3382, 0.6027], ["C", 0.6659, 0.6729, 0.6017], ["C", 0.8339, 0.0055, 0.6024], ["C", 0.6681, 0.1742, 0.6017], ["C", 0.8327, 0.5059, 0.6009], ["C", 0.9972, 0.8363, 0.6025], ["C", 0.0012, 0.3411, 0.6038], ["Si", 0.1672, 0.6683, 0.5605], ["Si", 0.3328, 0.0006, 0.5605], ["Si", 0.1673, 0.1672, 0.5599], ["Si", 0.3332, 0.5006, 0.5597], ["Si", 0.4999, 0.8346, 0.5597], ["Si", 0.4987, 0.3338, 0.5598], ["Si", 0.6664, 0.6675, 0.5594], ["Si", 0.8334, 0.0007, 0.5594], ["Si", 0.6669, 0.1679, 0.5593], ["Si", 0.8335, 0.501, 0.5593], ["Si", 0.9996, 0.8335, 0.5598], ["Si", 0.0004, 0.3352, 0.5603], ["C", 0.1667, 0.5, 0.5456], ["C", 0.3333, 0.8333, 0.5456], ["C", 0.1667, 1.0, 0.5456], ["C", 0.3333, 0.3333, 0.5456], ["C", 0.5, 0.6667, 0.5456], ["C", 0.5, 0.1667, 0.5456], ["C", 0.6667, 0.5, 0.5456], ["C", 0.8333, 0.8333, 0.5456], ["C", 0.6667, 1.0, 0.5456], ["C", 0.8333, 0.3333, 0.5456], ["C", 0.0, 0.6667, 0.5456], ["C", 0.0, 0.1667, 0.5456], ["Si", 0.1667, 0.5, 0.503], ["Si", 0.3333, 0.8333, 0.503], ["Si", 0.1667, 1.0, 0.503], ["Si", 0.3333, 0.3333, 0.503], ["Si", 0.5, 0.6667, 0.503], ["Si", 0.5, 0.1667, 0.503], ["Si", 0.6667, 0.5, 0.503], ["Si", 0.8333, 0.8333, 0.503], ["Si", 0.6667, 1.0, 0.503], ["Si", 0.8333, 0.3333, 0.503], ["Si", 0.0, 0.6667, 0.503], ["Si", 0.0, 0.1667, 0.503], ["C", 0.1667, 0.6667, 0.4888], ["C", 0.3333, 0.0, 0.4888], ["C", 0.1667, 0.1667, 0.4888], ["C", 0.3333, 0.5, 0.4888], ["C", 0.5, 0.8333, 0.4888], ["C", 0.5, 0.3333, 0.4888], ["C", 0.6667, 0.6667, 0.4888], ["C", 0.8333, 0.0, 0.4888], ["C", 0.6667, 0.1667, 0.4888], ["C", 0.8333, 0.5, 0.4888], ["C", 0.0, 0.8333, 0.4888], ["C", 0.0, 0.3333, 0.4888], ["Si", 0.1667, 0.6667, 0.4464], ["Si", 0.3333, 0.0, 0.4464], ["Si", 0.1667, 0.1667, 0.4464], ["Si", 0.3333, 0.5, 0.4464], ["Si", 0.5, 0.8333, 0.4464], ["Si", 0.5, 0.3333, 0.4464], ["Si", 0.6667, 0.6667, 0.4464], ["Si", 0.8333, 0.0, 0.4464], ["Si", 0.6667, 0.1667, 0.4464], ["Si", 0.8333, 0.5, 0.4464], ["Si", 0.0, 0.8333, 0.4464], ["Si", 0.0, 0.3333, 0.4464], ["C", 1.0, 0.5, 0.4324], ["C", 0.1667, 0.8333, 0.4324], ["C", 0.0, 0.0, 0.4324], ["C", 0.1667, 0.3333, 0.4324], ["C", 0.3333, 0.6667, 0.4324], ["C", 0.3333, 0.1667, 0.4324], ["C", 0.5, 0.5, 0.4324], ["C", 0.6667, 0.8333, 0.4324], ["C", 0.5, 1.0, 0.4324], ["C", 0.6667, 0.3333, 0.4324], ["C", 0.8333, 0.6667, 0.4324], ["C", 0.8333, 0.1667, 0.4324], ["Si", 1.0, 0.5, 0.3898], ["Si", 0.1667, 0.8333, 0.3898], ["Si", 0.0, 0.0, 0.3898], ["Si", 0.1667, 0.3333, 0.3898], ["Si", 0.3333, 0.6667, 0.3898], ["Si", 0.3333, 0.1667, 0.3898], ["Si", 0.5, 0.5, 0.3898], ["Si", 0.6667, 0.8333, 0.3898], ["Si", 0.5, 1.0, 0.3898], ["Si", 0.6667, 0.3333, 0.3898], ["Si", 0.8333, 0.6667, 0.3898], ["Si", 0.8333, 0.1667, 0.3898], ["C", 0.1667, 0.6667, 0.3756], ["C", 0.3333, 0.0, 0.3756], ["C", 0.1667, 0.1667, 0.3756], ["C", 0.3333, 0.5, 0.3756], ["C", 0.5, 0.8333, 0.3756], ["C", 0.5, 0.3333, 0.3756], ["C", 0.6667, 0.6667, 0.3756], ["C", 0.8333, 0.0, 0.3756], ["C", 0.6667, 0.1667, 0.3756], ["C", 0.8333, 0.5, 0.3756], ["C", 0.0, 0.8333, 0.3756], ["C", 0.0, 0.3333, 0.3756], ["H", 0.1667, 0.6667, 0.3515], ["H", 0.3333, 0.0, 0.3515], ["H", 0.1667, 0.1667, 0.3515], ["H", 0.3333, 0.5, 0.3515], ["H", 0.5, 0.8333, 0.3515], ["H", 0.5, 0.3333, 0.3515], ["H", 0.6667, 0.6667, 0.3515], ["H", 0.8333, 0.0, 0.3515], ["H", 0.6667, 0.1667, 0.3515], ["H", 0.8333, 0.5, 0.3515], ["H", 0.0, 0.8333, 0.3515], ["H", 0.0, 0.3333, 0.3515], ["Si", 0.999, 0.4994, 0.0005], ["Si", 0.1692, 0.8337, 0.9996], ["Si", 0.0012, 0.0023, 0.9996], ["Si", 0.1701, 0.3363, 0.0], ["Si", 0.3344, 0.666, 0.0], ["Si", 0.336, 0.1644, 0.9981], ["Si", 0.5039, 0.5003, 1.0], ["Si", 0.6687, 0.8333, 0.0007], ["Si", 0.5012, 0.9967, 0.0009], ["Si", 0.6695, 0.3347, 0.999], ["Si", 0.8353, 0.6679, 0.9992], ["Si", 0.835, 0.1646, 0.0005], ["C", 0.1681, 0.6661, 0.014], ["C", 0.3358, 0.0004, 0.014], ["C", 0.1698, 0.1679, 0.0126], ["C", 0.3356, 0.5005, 0.0138], ["C", 0.5007, 0.8309, 0.0145], ["C", 0.5001, 0.3315, 0.0132], ["C", 0.6682, 0.6668, 0.0142], ["C", 0.8355, 0.9999, 0.0147], ["C", 0.6684, 0.1657, 0.0136], ["C", 0.8339, 0.5009, 0.0145], ["C", 0.0026, 0.8364, 0.0135], ["C", 0.0017, 0.3327, 0.0138], ["Si", 0.1669, 0.6667, 0.0565], ["Si", 0.3337, 0.0004, 0.0565], ["Si", 0.1674, 0.1667, 0.0562], ["Si", 0.3336, 0.5002, 0.0566], ["Si", 0.4999, 0.8327, 0.0569], ["Si", 0.4999, 0.3327, 0.0561], ["Si", 0.6671, 0.6665, 0.0565], ["Si", 0.8339, 0.9999, 0.0569], ["Si", 0.667, 0.1667, 0.0564], ["Si", 0.8332, 0.5003, 0.0565], ["Si", 0.0003, 0.8339, 0.0562], ["Si", 0.0002, 0.3333, 0.0566], ["C", 0.1667, 0.5, 0.0707], ["C", 0.3333, 0.8333, 0.0707], ["C", 0.1667, 1.0, 0.0707], ["C", 0.3333, 0.3333, 0.0707], ["C", 0.5, 0.6667, 0.0707], ["C", 0.5, 0.1667, 0.0707], ["C", 0.6667, 0.5, 0.0707], ["C", 0.8333, 0.8333, 0.0707], ["C", 0.6667, 1.0, 0.0707], ["C", 0.8333, 0.3333, 0.0707], ["C", 0.0, 0.6667, 0.0707], ["C", 0.0, 0.1667, 0.0707], ["Si", 0.1667, 0.5, 0.1132], ["Si", 0.3333, 0.8333, 0.1132], ["Si", 0.1667, 1.0, 0.1132], ["Si", 0.3333, 0.3333, 0.1132], ["Si", 0.5, 0.6667, 0.1132], ["Si", 0.5, 0.1667, 0.1132], ["Si", 0.6667, 0.5, 0.1132], ["Si", 0.8333, 0.8333, 0.1132], ["Si", 0.6667, 1.0, 0.1132], ["Si", 0.8333, 0.3333, 0.1132], ["Si", 0.0, 0.6667, 0.1132], ["Si", 0.0, 0.1667, 0.1132], ["C", 0.1667, 0.6667, 0.1274], ["C", 0.3333, 0.0, 0.1274], ["C", 0.1667, 0.1667, 0.1274], ["C", 0.3333, 0.5, 0.1274], ["C", 0.5, 0.8333, 0.1274], ["C", 0.5, 0.3333, 0.1274], ["C", 0.6667, 0.6667, 0.1274], ["C", 0.8333, 0.0, 0.1274], ["C", 0.6667, 0.1667, 0.1274], ["C", 0.8333, 0.5, 0.1274], ["C", 0.0, 0.8333, 0.1274], ["C", 0.0, 0.3333, 0.1274], ["Si", 0.1667, 0.6667, 0.1699], ["Si", 0.3333, 0.0, 0.1699], ["Si", 0.1667, 0.1667, 0.1699], ["Si", 0.3333, 0.5, 0.1699], ["Si", 0.5, 0.8333, 0.1699], ["Si", 0.5, 0.3333, 0.1699], ["Si", 0.6667, 0.6667, 0.1699], ["Si", 0.8333, 0.0, 0.1699], ["Si", 0.6667, 0.1667, 0.1699], ["Si", 0.8333, 0.5, 0.1699], ["Si", 0.0, 0.8333, 0.1699], ["Si", 0.0, 0.3333, 0.1699], ["C", 1.0, 0.5, 0.1839], ["C", 0.1667, 0.8333, 0.1839], ["C", 0.0, 0.0, 0.1839], ["C", 0.1667, 0.3333, 0.1839], ["C", 0.3333, 0.6667, 0.1839], ["C", 0.3333, 0.1667, 0.1839], ["C", 0.5, 0.5, 0.1839], ["C", 0.6667, 0.8333, 0.1839], ["C", 0.5, 1.0, 0.1839], ["C", 0.6667, 0.3333, 0.1839], ["C", 0.8333, 0.6667, 0.1839], ["C", 0.8333, 0.1667, 0.1839], ["Si", 1.0, 0.5, 0.2265], ["Si", 0.1667, 0.8333, 0.2265], ["Si", 0.0, 0.0, 0.2265], ["Si", 0.1667, 0.3333, 0.2265], ["Si", 0.3333, 0.6667, 0.2265], ["Si", 0.3333, 0.1667, 0.2265], ["Si", 0.5, 0.5, 0.2265], ["Si", 0.6667, 0.8333, 0.2265], ["Si", 0.5, 1.0, 0.2265], ["Si", 0.6667, 0.3333, 0.2265], ["Si", 0.8333, 0.6667, 0.2265], ["Si", 0.8333, 0.1667, 0.2265], ["C", 0.1667, 0.6667, 0.2407], ["C", 0.3333, 0.0, 0.2407], ["C", 0.1667, 0.1667, 0.2407], ["C", 0.3333, 0.5, 0.2407], ["C", 0.5, 0.8333, 0.2407], ["C", 0.5, 0.3333, 0.2407], ["C", 0.6667, 0.6667, 0.2407], ["C", 0.8333, 0.0, 0.2407], ["C", 0.6667, 0.1667, 0.2407], ["C", 0.8333, 0.5, 0.2407], ["C", 0.0, 0.8333, 0.2407], ["C", 0.0, 0.3333, 0.2407], ["H", 0.1667, 0.6667, 0.2647], ["H", 0.3333, 0.0, 0.2647], ["H", 0.1667, 0.1667, 0.2647], ["H", 0.3333, 0.5, 0.2647], ["H", 0.5, 0.8333, 0.2647], ["H", 0.5, 0.3333, 0.2647], ["H", 0.6667, 0.6667, 0.2647], ["H", 0.8333, 0.0, 0.2647], ["H", 0.6667, 0.1667, 0.2647], ["H", 0.8333, 0.5, 0.2647], ["H", 0.0, 0.8333, 0.2647], ["H", 0.0, 0.3333, 0.2647], ["Al", 0.4575, 0.5045, 0.7286], ["O", 0.5026, 0.5383, 0.8038], ["Al", 0.0782, 0.3806, 0.8291], ["N", 0.9517, 0.1897, 0.8471], ["O", 0.8333, 0.2559, 0.7551], ["O", 0.8009, 0.5278, 0.7004], ["Al", 0.5073, 0.7089, 0.6766], ["Al", 0.7446, 0.1556, 0.8497], ["O", 0.6475, 0.9515, 0.7571], ["O", 0.499, 0.9784, 0.9638], ["O", 0.1068, 0.1938, 0.9067], ["O", 0.6217, 0.6661, 0.7031], ["O", 0.981, 0.1001, 0.757], ["O", 0.9976, 0.0144, 0.9611], ["O", 0.3961, 0.5202, 0.9078], ["Al", 0.5995, 0.3095, 0.8741], ["N", 0.504, 0.1292, 0.8591], ["O", 0.3724, 0.9924, 0.8012], ["Al", 0.8346, 0.0079, 0.6687], ["O", 0.5336, 0.2945, 0.801], ["O", 0.5918, 0.6916, 0.8602], ["Al", 0.1649, 0.1581, 0.7436], ["O", 0.9552, 0.4334, 0.8123], ["O", 0.3639, 0.6783, 0.6525], ["O", 0.6568, 0.1541, 0.921], ["O", 0.1721, 0.6947, 0.9159], ["O", 0.8563, 0.5028, 0.7569], ["Al", 0.8, 0.3723, 0.7219], ["Al", 0.8209, 0.0981, 0.7411], ["Al", 0.8242, 0.3308, 0.9363], ["O", 0.0219, 0.9355, 0.8148], ["Al", 0.5147, 0.1453, 0.8186], ["O", 0.7978, 0.9383, 0.8048], ["O", 0.6628, 0.3435, 0.6518], ["Al", 0.0128, 0.6545, 0.9416], ["Al", 0.6353, 0.5968, 0.8312], ["O", 0.4971, 0.5013, 0.963], ["O", 0.9921, 0.0097, 0.6536], ["Al", 0.9597, 0.4278, 0.7718], ["O", 0.5961, 0.4623, 0.8587], ["O", 0.9746, 0.8289, 0.6979], ["O", 0.3227, 0.1744, 0.6563], ["O", 0.5954, 0.4986, 0.7529], ["Al", 0.1292, 0.5024, 0.715], ["Al", 0.4638, 0.9737, 0.8834], ["O", 0.8161, 0.1551, 0.6536], ["N", 0.0926, 0.4745, 0.8655], ["O", 0.8013, 0.6443, 0.8085], ["O", 0.673, 0.8482, 0.6538], ["O", 0.8136, 0.6517, 0.6527], ["O", 0.9909, 0.4967, 0.9639], ["O", 0.8382, 0.7832, 0.7544], ["O", 0.862, 0.5089, 0.9185], ["O", 0.9519, 0.2985, 0.9176], ["Al", 0.6989, 0.8608, 0.8802], ["O", 0.4578, 0.8106, 0.7032], ["O", 0.8159, 0.9802, 0.7079], ["O", 0.6816, 0.8486, 0.9639], ["O", 0.2991, 0.0025, 0.7002], ["Al", 0.677, 0.1922, 0.6692], ["O", 0.6474, 0.9806, 0.8657], ["O", 0.3326, 0.8567, 0.7467], ["Al", 0.1619, 0.6633, 0.8777], ["Al", 0.0165, 0.1965, 0.9396], ["Al", 0.6388, 0.9452, 0.7973], ["Al", 0.4502, 0.1829, 0.6951], ["Al", 0.7057, 0.5056, 0.9371], ["O", 0.5157, 0.5247, 0.6531], ["O", 0.1424, 0.7648, 0.8013], ["Al", 0.3006, 0.8378, 0.7056], ["O", 0.0104, 0.8558, 0.9172], ["Al", 0.547, 0.5482, 0.8886], ["O", 0.8662, 0.8756, 0.865], ["O", 0.7742, 0.9392, 0.9159], ["N", 0.1743, 0.8289, 0.9613], ["N", 0.628, 0.211, 0.7066], ["O", 0.4494, 0.7855, 0.8038], ["O", 0.1288, 0.508, 0.7546], ["N", 0.6688, 0.3353, 0.9609], ["O", 0.1433, 0.9938, 0.7609], ["O", 0.7255, 0.6581, 0.9072], ["O", 0.1393, 0.8468, 0.6546], ["Al", 0.3779, 0.5939, 0.7914], ["O", 0.4842, 0.8648, 0.9136], ["Al", 0.4775, 0.8155, 0.7427], ["Al", 0.6483, 0.9847, 0.9368], ["O", 0.441, 0.6406, 0.7535], ["Al", 0.5102, 0.1871, 0.9361], ["Al", 0.2835, 0.3247, 0.6817], ["O", 0.3338, 0.1472, 0.9603], ["Al", 0.93, 0.4828, 0.8506], ["N", 0.8371, 0.6754, 0.9608], ["Al", 0.6563, 0.5034, 0.6754], ["Al", 0.9051, 0.7523, 0.8863], ["Al", 0.1334, 0.9866, 0.6804], ["Al", 0.3487, 0.5042, 0.9448], ["O", 0.843, 0.1606, 0.9631], ["O", 0.2992, 0.477, 0.705], ["O", 0.3376, 0.6599, 0.9619], ["O", 0.5218, 0.0384, 0.6532], ["Al", 0.471, 0.384, 0.7809], ["O", 0.3229, 0.3188, 0.7556], ["O", 0.3152, 0.8139, 0.86], ["Al", 0.2401, 0.9091, 0.7724], ["O", 0.7731, 0.3312, 0.8624], ["Al", 0.9245, 0.0075, 0.8362], ["Al", 0.7718, 0.5988, 0.7674], ["Al", 0.319, 0.8275, 0.8207], ["Al", 0.9916, 0.756, 0.8222], ["Al", 0.8359, 0.8398, 0.9415], ["O", 0.5593, 0.3516, 0.911], ["O", 0.2297, 0.4568, 0.8081], ["Al", 0.812, 0.8022, 0.7148], ["O", 0.9906, 0.536, 0.6528], ["N", 0.9881, 0.6768, 0.8595], ["Al", 0.043, 0.2915, 0.8851], ["O", 0.9528, 0.3724, 0.705], ["O", 0.3546, 0.014, 0.916], ["O", 0.1384, 0.6732, 0.7015], ["O", 0.6622, 0.1069, 0.8127], ["O", 0.1695, 0.156, 0.7035], ["Al", 0.3314, 0.818, 0.9393], ["Al", 0.1899, 0.9807, 0.9361], ["Al", 0.9745, 0.6556, 0.6795], ["O", 0.1782, 0.3352, 0.653], ["O", 0.1773, 0.3454, 0.9619], ["O", 0.4662, 0.364, 0.6986], ["Al", 0.9485, 0.9414, 0.7777]]}, "structure_after_r2scan": {"lattice_angstrom": [[9.228, 5.328, 0.0], [-9.228, 5.328, 0.0], [0.0, 0.0, 44.468]], "sites_fractional": [["Si", 0.9979, 0.5074, 0.6175], ["Si", 0.1619, 0.834, 0.6175], ["Si", 0.9995, 0.0011, 0.6155], ["Si", 0.1672, 0.3347, 0.6169], ["Si", 0.3358, 0.6688, 0.6169], ["Si", 0.3304, 0.1674, 0.6182], ["Si", 0.4988, 0.5052, 0.6158], ["Si", 0.6646, 0.8357, 0.6148], ["Si", 0.5005, 0.0056, 0.6169], ["Si", 0.6665, 0.34, 0.6147], ["Si", 0.829, 0.6655, 0.6157], ["Si", 0.8327, 0.17, 0.6152], ["C", 0.1685, 0.6706, 0.6033], ["C", 0.3312, 0.0016, 0.6037], ["C", 0.1659, 0.1668, 0.6024], ["C", 0.3319, 0.5011, 0.6019], ["C", 0.5002, 0.8385, 0.6022], ["C", 0.4962, 0.3351, 0.603], ["C", 0.6653, 0.6701, 0.6015], ["C", 0.8333, 0.0028, 0.6023], ["C", 0.6675, 0.1715, 0.6018], ["C", 0.8319, 0.5027, 0.6008], ["C", 0.9966, 0.8337, 0.6022], ["C", 0.9999, 0.3373, 0.6038], ["Si", 0.1672, 0.6675, 0.5604], ["Si", 0.3326, 0.0, 0.5604], ["Si", 0.167, 0.1665, 0.5599], ["Si", 0.3329, 0.5, 0.5598], ["Si", 0.4996, 0.8342, 0.5598], ["Si", 0.4985, 0.3333, 0.56], ["Si", 0.6663, 0.667, 0.5594], ["Si", 0.8334, 0.0003, 0.5594], ["Si", 0.6671, 0.1677, 0.5595], ["Si", 0.8333, 0.5004, 0.5593], ["Si", 0.9994, 0.8331, 0.5598], ["Si", 0.0001, 0.3345, 0.5603], ["C", 0.1667, 0.5, 0.5456], ["C", 0.3333, 0.8333, 0.5456], ["C", 0.1667, 1.0, 0.5456], ["C", 0.3333, 0.3333, 0.5456], ["C", 0.5, 0.6667, 0.5456], ["C", 0.5, 0.1667, 0.5456], ["C", 0.6667, 0.5, 0.5456], ["C", 0.8333, 0.8333, 0.5456], ["C", 0.6667, 1.0, 0.5456], ["C", 0.8333, 0.3333, 0.5456], ["C", 0.0, 0.6667, 0.5456], ["C", 0.0, 0.1667, 0.5456], ["Si", 0.1667, 0.5, 0.503], ["Si", 0.3333, 0.8333, 0.503], ["Si", 0.1667, 1.0, 0.503], ["Si", 0.3333, 0.3333, 0.503], ["Si", 0.5, 0.6667, 0.503], ["Si", 0.5, 0.1667, 0.503], ["Si", 0.6667, 0.5, 0.503], ["Si", 0.8333, 0.8333, 0.503], ["Si", 0.6667, 1.0, 0.503], ["Si", 0.8333, 0.3333, 0.503], ["Si", 0.0, 0.6667, 0.503], ["Si", 0.0, 0.1667, 0.503], ["C", 0.1667, 0.6667, 0.4888], ["C", 0.3333, 0.0, 0.4888], ["C", 0.1667, 0.1667, 0.4888], ["C", 0.3333, 0.5, 0.4888], ["C", 0.5, 0.8333, 0.4888], ["C", 0.5, 0.3333, 0.4888], ["C", 0.6667, 0.6667, 0.4888], ["C", 0.8333, 0.0, 0.4888], ["C", 0.6667, 0.1667, 0.4888], ["C", 0.8333, 0.5, 0.4888], ["C", 0.0, 0.8333, 0.4888], ["C", 0.0, 0.3333, 0.4888], ["Si", 0.1667, 0.6667, 0.4464], ["Si", 0.3333, 0.0, 0.4464], ["Si", 0.1667, 0.1667, 0.4464], ["Si", 0.3333, 0.5, 0.4464], ["Si", 0.5, 0.8333, 0.4464], ["Si", 0.5, 0.3333, 0.4464], ["Si", 0.6667, 0.6667, 0.4464], ["Si", 0.8333, 0.0, 0.4464], ["Si", 0.6667, 0.1667, 0.4464], ["Si", 0.8333, 0.5, 0.4464], ["Si", 0.0, 0.8333, 0.4464], ["Si", 0.0, 0.3333, 0.4464], ["C", 1.0, 0.5, 0.4324], ["C", 0.1667, 0.8333, 0.4324], ["C", 0.0, 0.0, 0.4324], ["C", 0.1667, 0.3333, 0.4324], ["C", 0.3333, 0.6667, 0.4324], ["C", 0.3333, 0.1667, 0.4324], ["C", 0.5, 0.5, 0.4324], ["C", 0.6667, 0.8333, 0.4324], ["C", 0.5, 1.0, 0.4324], ["C", 0.6667, 0.3333, 0.4324], ["C", 0.8333, 0.6667, 0.4324], ["C", 0.8333, 0.1667, 0.4324], ["Si", 1.0, 0.5, 0.3898], ["Si", 0.1667, 0.8333, 0.3898], ["Si", 0.0, 0.0, 0.3898], ["Si", 0.1667, 0.3333, 0.3898], ["Si", 0.3333, 0.6667, 0.3898], ["Si", 0.3333, 0.1667, 0.3898], ["Si", 0.5, 0.5, 0.3898], ["Si", 0.6667, 0.8333, 0.3898], ["Si", 0.5, 1.0, 0.3898], ["Si", 0.6667, 0.3333, 0.3898], ["Si", 0.8333, 0.6667, 0.3898], ["Si", 0.8333, 0.1667, 0.3898], ["C", 0.1667, 0.6667, 0.3756], ["C", 0.3333, 0.0, 0.3756], ["C", 0.1667, 0.1667, 0.3756], ["C", 0.3333, 0.5, 0.3756], ["C", 0.5, 0.8333, 0.3756], ["C", 0.5, 0.3333, 0.3756], ["C", 0.6667, 0.6667, 0.3756], ["C", 0.8333, 0.0, 0.3756], ["C", 0.6667, 0.1667, 0.3756], ["C", 0.8333, 0.5, 0.3756], ["C", 0.0, 0.8333, 0.3756], ["C", 0.0, 0.3333, 0.3756], ["H", 0.1667, 0.6667, 0.3515], ["H", 0.3333, 0.0, 0.3515], ["H", 0.1667, 0.1667, 0.3515], ["H", 0.3333, 0.5, 0.3515], ["H", 0.5, 0.8333, 0.3515], ["H", 0.5, 0.3333, 0.3515], ["H", 0.6667, 0.6667, 0.3515], ["H", 0.8333, 0.0, 0.3515], ["H", 0.6667, 0.1667, 0.3515], ["H", 0.8333, 0.5, 0.3515], ["H", 0.0, 0.8333, 0.3515], ["H", 0.0, 0.3333, 0.3515], ["Si", 0.9982, 0.4958, 0.0008], ["Si", 0.1672, 0.8293, 0.9995], ["Si", 0.9995, 0.9982, 0.9999], ["Si", 0.1692, 0.3334, 0.0004], ["Si", 0.3331, 0.6625, 0.0], ["Si", 0.3343, 0.1605, 0.998], ["Si", 0.5023, 0.4973, 0.0], ["Si", 0.6673, 0.8314, 0.001], ["Si", 0.4998, 0.9936, 0.0007], ["Si", 0.668, 0.3301, 0.9989], ["Si", 0.8329, 0.6633, 0.999], ["Si", 0.8357, 0.1632, 0.001], ["C", 0.1672, 0.663, 0.0141], ["C", 0.3342, 0.997, 0.0139], ["C", 0.1684, 0.1647, 0.0125], ["C", 0.3347, 0.4979, 0.014], ["C", 0.4992, 0.8283, 0.0144], ["C", 0.4991, 0.3287, 0.0131], ["C", 0.667, 0.6644, 0.0141], ["C", 0.8348, 0.9976, 0.0148], ["C", 0.6674, 0.1624, 0.0137], ["C", 0.8326, 0.4974, 0.0144], ["C", 0.0007, 0.8324, 0.0134], ["C", 0.0018, 0.3308, 0.0144], ["Si", 0.1668, 0.6662, 0.0565], ["Si", 0.3335, 0.9997, 0.0564], ["Si", 0.1672, 0.1661, 0.0561], ["Si", 0.3334, 0.4998, 0.0566], ["Si", 0.4995, 0.8322, 0.0568], ["Si", 0.4997, 0.3321, 0.056], ["Si", 0.6668, 0.6661, 0.0565], ["Si", 0.8337, 0.9995, 0.0569], ["Si", 0.6667, 0.1661, 0.0564], ["Si", 0.8328, 0.4997, 0.0564], ["Si", 0.9999, 0.8331, 0.0561], ["Si", 0.0003, 0.333, 0.0568], ["C", 0.1667, 0.5, 0.0707], ["C", 0.3333, 0.8333, 0.0707], ["C", 0.1667, 1.0, 0.0707], ["C", 0.3333, 0.3333, 0.0707], ["C", 0.5, 0.6667, 0.0707], ["C", 0.5, 0.1667, 0.0707], ["C", 0.6667, 0.5, 0.0707], ["C", 0.8333, 0.8333, 0.0707], ["C", 0.6667, 1.0, 0.0707], ["C", 0.8333, 0.3333, 0.0707], ["C", 0.0, 0.6667, 0.0707], ["C", 0.0, 0.1667, 0.0707], ["Si", 0.1667, 0.5, 0.1132], ["Si", 0.3333, 0.8333, 0.1132], ["Si", 0.1667, 1.0, 0.1132], ["Si", 0.3333, 0.3333, 0.1132], ["Si", 0.5, 0.6667, 0.1132], ["Si", 0.5, 0.1667, 0.1132], ["Si", 0.6667, 0.5, 0.1132], ["Si", 0.8333, 0.8333, 0.1132], ["Si", 0.6667, 1.0, 0.1132], ["Si", 0.8333, 0.3333, 0.1132], ["Si", 0.0, 0.6667, 0.1132], ["Si", 0.0, 0.1667, 0.1132], ["C", 0.1667, 0.6667, 0.1274], ["C", 0.3333, 0.0, 0.1274], ["C", 0.1667, 0.1667, 0.1274], ["C", 0.3333, 0.5, 0.1274], ["C", 0.5, 0.8333, 0.1274], ["C", 0.5, 0.3333, 0.1274], ["C", 0.6667, 0.6667, 0.1274], ["C", 0.8333, 0.0, 0.1274], ["C", 0.6667, 0.1667, 0.1274], ["C", 0.8333, 0.5, 0.1274], ["C", 0.0, 0.8333, 0.1274], ["C", 0.0, 0.3333, 0.1274], ["Si", 0.1667, 0.6667, 0.1699], ["Si", 0.3333, 0.0, 0.1699], ["Si", 0.1667, 0.1667, 0.1699], ["Si", 0.3333, 0.5, 0.1699], ["Si", 0.5, 0.8333, 0.1699], ["Si", 0.5, 0.3333, 0.1699], ["Si", 0.6667, 0.6667, 0.1699], ["Si", 0.8333, 0.0, 0.1699], ["Si", 0.6667, 0.1667, 0.1699], ["Si", 0.8333, 0.5, 0.1699], ["Si", 0.0, 0.8333, 0.1699], ["Si", 0.0, 0.3333, 0.1699], ["C", 1.0, 0.5, 0.1839], ["C", 0.1667, 0.8333, 0.1839], ["C", 0.0, 0.0, 0.1839], ["C", 0.1667, 0.3333, 0.1839], ["C", 0.3333, 0.6667, 0.1839], ["C", 0.3333, 0.1667, 0.1839], ["C", 0.5, 0.5, 0.1839], ["C", 0.6667, 0.8333, 0.1839], ["C", 0.5, 1.0, 0.1839], ["C", 0.6667, 0.3333, 0.1839], ["C", 0.8333, 0.6667, 0.1839], ["C", 0.8333, 0.1667, 0.1839], ["Si", 1.0, 0.5, 0.2265], ["Si", 0.1667, 0.8333, 0.2265], ["Si", 0.0, 0.0, 0.2265], ["Si", 0.1667, 0.3333, 0.2265], ["Si", 0.3333, 0.6667, 0.2265], ["Si", 0.3333, 0.1667, 0.2265], ["Si", 0.5, 0.5, 0.2265], ["Si", 0.6667, 0.8333, 0.2265], ["Si", 0.5, 1.0, 0.2265], ["Si", 0.6667, 0.3333, 0.2265], ["Si", 0.8333, 0.6667, 0.2265], ["Si", 0.8333, 0.1667, 0.2265], ["C", 0.1667, 0.6667, 0.2407], ["C", 0.3333, 0.0, 0.2407], ["C", 0.1667, 0.1667, 0.2407], ["C", 0.3333, 0.5, 0.2407], ["C", 0.5, 0.8333, 0.2407], ["C", 0.5, 0.3333, 0.2407], ["C", 0.6667, 0.6667, 0.2407], ["C", 0.8333, 0.0, 0.2407], ["C", 0.6667, 0.1667, 0.2407], ["C", 0.8333, 0.5, 0.2407], ["C", 0.0, 0.8333, 0.2407], ["C", 0.0, 0.3333, 0.2407], ["H", 0.1667, 0.6667, 0.2647], ["H", 0.3333, 0.0, 0.2647], ["H", 0.1667, 0.1667, 0.2647], ["H", 0.3333, 0.5, 0.2647], ["H", 0.5, 0.8333, 0.2647], ["H", 0.5, 0.3333, 0.2647], ["H", 0.6667, 0.6667, 0.2647], ["H", 0.8333, 0.0, 0.2647], ["H", 0.6667, 0.1667, 0.2647], ["H", 0.8333, 0.5, 0.2647], ["H", 0.0, 0.8333, 0.2647], ["H", 0.0, 0.3333, 0.2647], ["Al", 0.4233, 0.4587, 0.7306], ["O", 0.4932, 0.5075, 0.8039], ["Al", 0.0684, 0.3546, 0.8287], ["N", 0.9458, 0.1639, 0.8473], ["O", 0.8285, 0.2234, 0.7563], ["O", 0.7986, 0.5239, 0.7005], ["Al", 0.5128, 0.6996, 0.675], ["Al", 0.743, 0.1285, 0.8494], ["O", 0.6394, 0.9195, 0.7575], ["O", 0.4951, 0.9755, 0.9635], ["O", 0.1023, 0.1762, 0.9077], ["O", 0.6326, 0.6577, 0.6999], ["O", 0.9736, 0.0685, 0.7575], ["O", 0.9952, 0.0061, 0.9611], ["O", 0.3899, 0.5007, 0.9077], ["Al", 0.5895, 0.2803, 0.8741], ["N", 0.4875, 0.1012, 0.859], ["O", 0.3656, 0.9619, 0.8012], ["Al", 0.8324, 0.0001, 0.669], ["O", 0.5277, 0.2643, 0.8001], ["O", 0.5836, 0.6626, 0.8598], ["Al", 0.1546, 0.126, 0.7437], ["O", 0.9427, 0.4049, 0.8124], ["O", 0.3647, 0.6726, 0.6525], ["O", 0.6569, 0.139, 0.9215], ["O", 0.1643, 0.68, 0.9158], ["O", 0.836, 0.4696, 0.7569], ["Al", 0.7873, 0.3631, 0.7205], ["Al", 0.8134, 0.0675, 0.7424], ["Al", 0.8238, 0.3164, 0.9372], ["O", 0.0155, 0.9083, 0.815], ["Al", 0.5066, 0.116, 0.8185], ["O", 0.7909, 0.911, 0.8051], ["O", 0.6621, 0.34, 0.6519], ["Al", 0.0081, 0.6443, 0.9417], ["Al", 0.6273, 0.5682, 0.8311], ["O", 0.4944, 0.4969, 0.9631], ["O", 0.9888, 0.0009, 0.6535], ["Al", 0.943, 0.3969, 0.7716], ["O", 0.5865, 0.4322, 0.8581], ["O", 0.9767, 0.8158, 0.6979], ["O", 0.3166, 0.162, 0.6564], ["O", 0.5801, 0.4712, 0.7523], ["Al", 0.1155, 0.4836, 0.7156], ["Al", 0.4543, 0.9467, 0.882], ["O", 0.8133, 0.1477, 0.6538], ["N", 0.0844, 0.4504, 0.8651], ["O", 0.792, 0.6181, 0.8079], ["O", 0.6725, 0.8444, 0.6531], ["O", 0.8145, 0.6483, 0.6523], ["O", 0.9893, 0.4896, 0.9642], ["O", 0.8308, 0.7574, 0.7539], ["O", 0.8602, 0.4957, 0.9187], ["O", 0.9526, 0.2883, 0.9173], ["Al", 0.6892, 0.8317, 0.8796], ["O", 0.4563, 0.7894, 0.7033], ["O", 0.8135, 0.9639, 0.708], ["O", 0.6802, 0.8475, 0.9642], ["O", 0.2971, 0.9867, 0.6997], ["Al", 0.6743, 0.1876, 0.6693], ["O", 0.6381, 0.9539, 0.8658], ["O", 0.3287, 0.8327, 0.7464], ["Al", 0.1507, 0.6382, 0.8779], ["Al", 0.0193, 0.1928, 0.9406], ["Al", 0.631, 0.9162, 0.7976], ["Al", 0.4406, 0.1712, 0.6935], ["Al", 0.7034, 0.4921, 0.9366], ["O", 0.5152, 0.5247, 0.653], ["O", 0.1337, 0.7363, 0.8013], ["Al", 0.3006, 0.822, 0.7053], ["O", 0.0031, 0.8401, 0.917], ["Al", 0.5374, 0.5161, 0.8885], ["O", 0.8575, 0.849, 0.865], ["O", 0.7624, 0.9137, 0.9151], ["N", 0.1684, 0.82, 0.9612], ["N", 0.6179, 0.2047, 0.7061], ["O", 0.4421, 0.7562, 0.8042], ["O", 0.1125, 0.4884, 0.7549], ["N", 0.6668, 0.3246, 0.9607], ["O", 0.1366, 0.9643, 0.761], ["O", 0.7159, 0.63, 0.9062], ["O", 0.1372, 0.8365, 0.654], ["Al", 0.3703, 0.5656, 0.7921], ["O", 0.4746, 0.8477, 0.9138], ["Al", 0.4693, 0.7855, 0.7427], ["Al", 0.6392, 0.9649, 0.9359], ["O", 0.4271, 0.6089, 0.7537], ["Al", 0.5073, 0.1683, 0.9369], ["Al", 0.2638, 0.3026, 0.6824], ["O", 0.3302, 0.138, 0.9602], ["Al", 0.919, 0.455, 0.8506], ["N", 0.8328, 0.6659, 0.9604], ["Al", 0.6583, 0.5136, 0.676], ["Al", 0.8964, 0.7266, 0.8866], ["Al", 0.1308, 0.971, 0.6801], ["Al", 0.3471, 0.4985, 0.9447], ["O", 0.8508, 0.1648, 0.9638], ["O", 0.2705, 0.4436, 0.7073], ["O", 0.3351, 0.6544, 0.9619], ["O", 0.5198, 0.0337, 0.6531], ["Al", 0.463, 0.3539, 0.781], ["O", 0.3106, 0.2888, 0.7563], ["O", 0.306, 0.7862, 0.8598], ["Al", 0.2339, 0.8805, 0.7724], ["O", 0.7631, 0.3004, 0.8624], ["Al", 0.919, 0.9811, 0.8363], ["Al", 0.7573, 0.5723, 0.7666], ["Al", 0.3094, 0.7969, 0.8205], ["Al", 0.983, 0.7276, 0.822], ["Al", 0.837, 0.8331, 0.9417], ["O", 0.5528, 0.3311, 0.9106], ["O", 0.2201, 0.4268, 0.8079], ["Al", 0.8129, 0.7858, 0.7143], ["O", 0.9877, 0.5275, 0.6526], ["N", 0.9782, 0.6499, 0.8596], ["Al", 0.0379, 0.2707, 0.8851], ["O", 0.9383, 0.3607, 0.7047], ["O", 0.3468, 0.9959, 0.9166], ["O", 0.1355, 0.659, 0.7014], ["O", 0.6541, 0.0773, 0.8133], ["O", 0.1574, 0.1319, 0.7037], ["Al", 0.3226, 0.8099, 0.9388], ["Al", 0.1839, 0.9713, 0.9361], ["Al", 0.9745, 0.6465, 0.6794], ["O", 0.1731, 0.3255, 0.6528], ["O", 0.1773, 0.341, 0.9622], ["O", 0.4453, 0.3473, 0.6989], ["Al", 0.9404, 0.9114, 0.7781]]}, "definitions": "The barrier for holes is the channel's valence edge less the insulator's, and that for electrons is the insulator's conduction edge less the channel's. By our own rule, the glass's valence edge passes over one filled level for every 20 anions, which in oxides usually puts it 0.2 to 0.7 eV under the highest, and with nitrogen can put it further. Its conduction edge passes over up to as many empty levels that are spread over fewer than ten atoms.", "run_times": ["r²SCAN and HSE06 on the channel's crystal (8 atoms): 8 s on 16 vCPUs (Intel Xeon).", "melt, quench and vibrations of the glass with PET-MAD, 6 runs (124 atoms): 1,336 to 3,092 s each on 4 vCPUs (AMD EPYC, Intel Xeon).", "r²SCAN relaxation of the glass in the DFT code, 6 runs (124 atoms): 96 to 401 s each on 16 vCPUs (AMD EPYC, Intel Xeon).", "levels of the glass in the DFT code, once with HSE06 and twice with dielectric-dependent PBE0, 6 runs (124 atoms): 102 to 258 s each on 16 vCPUs (AMD EPYC, Intel Xeon).", "melt and quench of the insulator on the channel with PET-MAD, 10 runs (296 atoms): 964 to 4,364 s each on 16 vCPUs (AMD EPYC, Intel Xeon).", "r²SCAN relaxation of the stack in the DFT code, 10 runs (392 atoms): 112 to 339 s each on 16 vCPUs (AMD EPYC, Intel Xeon)."]}